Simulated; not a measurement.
{"formula": "Zr12PdZn3", "space_group": "P4/mmm", "property": "electric field gradients and quadrupole couplings", "method": {"name": "r²SCAN", "program": "our DFT code", "known_error": "In our tests on 74 crystals, 83 quadrupole couplings of various elements lay typically 10% from the measured ones, and within 25% four times in five, though small ones can be far off."}, "notes": ["The gradients are for atoms at rest. Vzz is the tensor's principal value of largest size. A coupling is the size of eQVzz/h, for the isotope's tabulated quadrupole moment Q (Stone, IAEA, INDC(NDS)-0833, 2021). A site's number counts its element's sites in the structure's order.", "The gradient at Pd is what is left of large parts that cancel. In our repeats of gradients over 0.3 × 10²¹ V/m² that passed our other checks, our DFT code's and VASP's sizes differed by over a quarter at 3 of 36 sites of Pd and 12 of 55 of Pt."], "caution": "Some of these results are doubtful; see the notes after them.", "structure": {"cell": {"a": 4.324, "c": 17.497}, "sites": [["Zr", "1a", 0, 0, 0], ["Zr", "1b", 0, 0, 0.5], ["Zr", "2g", 0, 0, 0.2501], ["Zr", "4i", 0, 0.5, 0.1271], ["Zr", "4i", 0, 0.5, 0.3758], ["Pd", "1c", 0.5, 0.5, 0], ["Zn", "1d", 0.5, 0.5, 0.5], ["Zn", "2h", 0.5, 0.5, 0.2509]], "relaxed_in": "r²SCAN", "starting_structure": "a calculated one from the Alexandria database"}, "values": {"sites": {"Zr1": {"Vzz_1e21_V_per_m2": 2.41, "asymmetry": 0.0, "isotope": "91Zr", "quadrupole_coupling_size_MHz": 10.3, "highest_NQR_line_MHz": 3.08}, "Zr2": {"Vzz_1e21_V_per_m2": 4.96, "asymmetry": 0.0, "isotope": "91Zr", "quadrupole_coupling_size_MHz": 21.1, "highest_NQR_line_MHz": 6.34}, "Zr3": {"Vzz_1e21_V_per_m2": 4.47, "asymmetry": 0.0, "isotope": "91Zr", "quadrupole_coupling_size_MHz": 19.0, "highest_NQR_line_MHz": 5.7}, "Zr4": {"Vzz_1e21_V_per_m2": 2.99, "asymmetry": 0.01, "isotope": "91Zr", "quadrupole_coupling_size_MHz": 12.7, "highest_NQR_line_MHz": 3.82}, "Zr5": {"Vzz_1e21_V_per_m2": 4.42, "asymmetry": 0.22, "isotope": "91Zr", "quadrupole_coupling_size_MHz": 18.8, "highest_NQR_line_MHz": 5.59}, "Pd": {"Vzz_1e21_V_per_m2": -1.44, "asymmetry": 0.0, "isotope": "105Pd", "quadrupole_coupling_size_MHz": 23.0, "highest_NQR_line_MHz": 6.89}, "Zn1": {"Vzz_1e21_V_per_m2": 0.19, "asymmetry": 0.0, "Vzz_axis": "along c", "isotope": "67Zn", "quadrupole_coupling_size_MHz": 0.566, "highest_NQR_line_MHz": 0.17}, "Zn2": {"Vzz_1e21_V_per_m2": -0.11, "asymmetry": 0.0, "Vzz_axis": "along c", "isotope": "67Zn", "quadrupole_coupling_size_MHz": 0.321, "highest_NQR_line_MHz": 0.096}}}, "ground_state": {"method": "r²SCAN", "program": "our DFT code", "energy_above_hull_meV_per_atom": 82, "magnetic_order": "none"}, "notes_on_the_results": {"notes": ["At Zn2, a coarser mesh of k-points changes the gradient by 5%.", "At Zr1, Zr2, Zr3, Zr4, Zr5 and Pd, a coarser mesh of k-points may change the gradient by up to a quarter, or by 0.04 × 10²¹ V/m² where it is small."]}, "run_times": {"this_property": ["Our DFT code, r²SCAN single point with electric field gradients (16 atoms, 576 k-points): 21 s on 16 vCPUs (Intel Xeon).", "Our DFT code, r²SCAN single point with electric field gradients (16 atoms, 256 k-points): 38 s on 4 vCPUs (Intel Xeon).", "Together these used 8.1 vCPU-minutes."]}}